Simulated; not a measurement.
{"material": "amorphous SiO₂/largely crystalline HfO₂ with an oxide layer of 75% Lu and 25% Sr", "family": "dipole layers between amorphous silica and largely crystalline hafnia", "design": {"dopant": "Lu", "codopant": "Sr", "share": 25}, "added_cations_1e14_per_cm2": {"Lu": 5.44, "Sr": 1.81}, "method": "Learned potentials made this structure. NEP89 quenched the two films, and PET-MAD relaxed them, and then, with every mass set to 25 u, melted the middle of the stack at 5000 K, held it at 3200 K for 4.5 ps, cooled it to 1400 K in 9 ps and then to 100 K, and relaxed it. r²SCAN at 500 eV (PAW, Γ point, dipole correction) then relaxed it for up to 12 steps, towards 0.12 eV/Å. Atoms tagged 0 stayed where the potentials put them, and those tagged 2 moved as one body. The undoped stacks' and crystalline oxides' values were calculated beforehand in the DFT code, with the same PAW files. A threshold shift is the vacuum step of a blank, which is the same stack with a layer of HfO₂, less this stack's.", "check_against_measurements": "This method missed its check: for six elements, differences between mean shifts were 0.32 V off, where 0.25 was allowed and predicting no change gives 0.44. That supports a large change's direction, and not its size. The other quantities are unchecked. No measured shift was compared for Lu. Measured with Sr alone, in other stacks: the most negative of five caps of unknown dose (Kirsch et al., Applied Physics Letters, 2008), whose shifts were 0.25 to 0.6 V in size (Sivasubramani et al., VLSI Symposium 2007).", "limits": "There is no silicon channel, gate metal or fixed charge, and the layer was put at the interface by hand. The potentials have no explicit long-range electrostatics. PET-MAD's energies favour large dipoles more than r²SCAN's do, so it probably exaggerates differences between layers. The slab's free faces can set its gap. The melt's height is fixed by an assumed volume for each oxide, which the added thickness mostly repeats.", "note": "This is one small glass. Its step scatters from glass to glass by 0.6 to 1.2 V, depending on the layer, so only the mean of many is a prediction. A state's shares are as the DFT code divides it among the atoms, and another division would give other shares.", "zero_of_the_shifts": "The blank only adds HfO₂ to HfO₂, which should shift nothing, yet its vacuum step lies 0.26 ± 0.05 V from that of the stack with no layer, for an unknown cause. So the zero of these shifts is unsure by about that much, and those from the blank were mostly more negative than the measured ones.", "threshold_shift_of_all_cells_V": {"mean": -0.418, "standard_error": 0.079, "cells": 126, "mean_from_the_stack_with_no_layer": -0.154}, "r2SCAN": {"vacuum_step_hafnia_less_silica_eV": -1.745, "slab_gap_eV": 3.789, "highest_filled_state_shares": {"O": 0.9, "Si": 0.01, "Hf": 0.03, "Lu": 0.06, "Sr": 0.0}, "lowest_empty_state_shares": {"O": 0.4, "Si": 0.0, "Hf": 0.59, "Lu": 0.0, "Sr": 0.0}, "threshold_shift_V": -0.258, "largest_force_left_eV_per_angstrom": 0.084, "dopants": {"Lu": {"effective_coordination_number": 5.11, "oxygen_bond_angstrom": 2.211, "share_of_its_oxygens_on_Si": 0.32, "share_of_its_oxygens_on_Hf": 0.55}, "Sr": {"effective_coordination_number": 5.88, "oxygen_bond_angstrom": 2.593, "share_of_its_oxygens_on_Si": 0.25, "share_of_its_oxygens_on_Hf": 0.67}}, "Si_O_Si_bridges": 44, "oxygens_on_one_Si": 8, "O_O_bonds": 0}, "structure_from_the_learned_potentials": {"cell_angstrom": [10.5, 10.5, 30.0], "elements": "O O Si O Si Si Si O O O O Si O O O O O O O Si O Si O Si O Si Si O O Si O Si O O O O O Si O O Si O Si Si O O Si O O O O Si Si O O O Si O Si O O O O O O O O Si O Si Si O Hf O O Hf O Hf O O Hf O Hf O O O O O Hf Hf O O Hf O O O O Hf O O Hf O O O O O O O Hf Hf O O O O Hf O Hf O Hf Hf O O Hf Hf Hf O O Hf O O Hf O Hf O O O O Hf O Hf O O O O O O Lu O O O Sr Lu O O O Lu Lu Lu Sr O O O Lu", "tags": "0111000110110110100101010110110110111100010001011111101100011000100111012211111112222121122112112121121111221221212222211222112122222111221121211111111111111111111", "positions_angstrom": [[1.367, 3.552, 9.327], [1.216, 5.042, 11.431], [6.908, 4.878, 9.876], [6.278, 5.975, 10.927], [2.68, 0.043, 7.532], [1.785, 3.06, 7.831], [7.221, 2.867, 6.216], [4.679, 9.688, 13.329], [8.789, 9.305, 11.277], [1.906, 1.447, 7.764], [6.239, 10.351, 11.488], [4.02, 8.37, 12.62], [5.672, 4.278, 8.919], [9.494, 0.653, 15.0], [4.7, 6.894, 12.946], [3.459, 10.0, 8.878], [4.667, 4.297, 11.772], [0.466, 3.497, 6.906], [2.461, 7.602, 8.858], [2.184, 3.852, 14.949], [6.526, 1.433, 5.815], [1.127, 8.306, 13.502], [8.234, 2.994, 7.568], [7.666, 10.335, 10.735], [9.153, 5.465, 6.838], [5.575, 5.548, 12.322], [8.711, 2.717, 11.5], [6.089, 9.77, 7.049], [8.28, 1.298, 10.878], [5.643, 0.458, 12.866], [8.081, 5.749, 9.157], [10.252, 8.715, 10.983], [10.282, 2.86, 11.146], [5.876, 3.805, 6.429], [2.703, 2.622, 15.902], [10.099, 7.084, 11.061], [6.958, 2.967, 16.388], [1.222, 3.514, 10.904], [10.291, 7.312, 8.151], [7.688, 7.738, 7.626], [4.943, 3.433, 7.74], [2.492, 2.74, 11.544], [8.811, 6.591, 7.959], [9.366, 3.856, 6.686], [3.839, 0.305, 6.384], [3.763, 8.457, 11.041], [5.399, 0.698, 6.781], [4.646, 1.741, 12.671], [9.494, 5.095, 12.879], [6.447, 5.192, 13.58], [2.749, 8.25, 13.642], [0.111, 5.975, 12.139], [9.656, 3.868, 13.988], [5.242, 8.067, 8.839], [7.686, 3.758, 10.776], [0.746, 3.526, 14.22], [3.756, 8.474, 9.41], [8.5, 3.417, 5.296], [6.584, 8.789, 8.216], [3.341, 3.861, 13.793], [0.815, 6.746, 13.356], [1.533, 9.385, 7.236], [3.312, 3.668, 7.529], [7.314, 9.8, 9.265], [6.79, 0.729, 13.913], [0.505, 9.265, 9.628], [5.182, 1.82, 7.971], [0.431, 10.485, 15.06], [8.737, 2.762, 13.144], [3.792, 3.108, 12.44], [1.046, 8.33, 8.414], [0.736, 9.139, 12.189], [8.303, 9.607, 23.169], [4.805, 0.542, 24.696], [10.211, 6.274, 18.08], [10.194, 8.869, 20.544], [1.499, 9.583, 21.114], [3.17, 3.385, 20.414], [8.293, 9.505, 21.048], [4.608, 9.379, 21.053], [10.334, 2.269, 20.654], [10.05, 5.475, 22.888], [1.298, 4.356, 23.173], [3.053, 0.219, 22.885], [3.051, 5.466, 22.878], [5.14, 0.982, 16.149], [10.053, 0.224, 22.877], [5.148, 6.849, 20.559], [8.398, 0.156, 18.747], [6.553, 6.942, 24.27], [1.301, 0.541, 24.698], [9.462, 8.801, 18.609], [6.478, 8.555, 20.477], [1.298, 2.983, 24.647], [4.383, 1.617, 20.653], [5.047, 5.072, 16.222], [4.798, 2.984, 24.651], [8.25, 7.162, 17.971], [3.05, 2.94, 22.691], [2.694, 5.613, 19.667], [6.326, 2.127, 20.628], [8.3, 5.794, 24.704], [1.198, 10.433, 16.529], [1.806, 1.72, 20.294], [0.812, 7.146, 20.537], [10.253, 0.372, 19.77], [10.051, 8.197, 22.69], [6.552, 8.196, 22.686], [6.617, 5.341, 20.187], [10.052, 6.945, 24.275], [4.802, 5.793, 24.692], [1.211, 4.051, 21.102], [10.053, 2.948, 22.69], [3.461, 0.405, 18.175], [3.053, 6.939, 24.266], [3.052, 8.192, 22.682], [10.053, 1.691, 24.271], [6.554, 0.223, 22.879], [6.553, 1.689, 24.275], [3.122, 0.069, 20.078], [8.028, 4.256, 21.047], [8.303, 0.541, 24.697], [1.302, 9.606, 23.168], [3.052, 1.689, 24.275], [0.704, 5.43, 19.567], [4.987, 4.168, 21.069], [8.301, 8.236, 24.643], [3.177, 7.368, 20.631], [4.801, 8.234, 24.64], [8.304, 2.983, 24.645], [4.801, 4.351, 23.172], [6.553, 5.47, 22.881], [8.302, 4.358, 23.175], [2.97, 8.559, 19.152], [10.294, 3.538, 19.081], [7.837, 6.971, 20.292], [1.304, 8.235, 24.641], [4.803, 9.605, 23.169], [6.452, 0.198, 19.551], [7.628, 1.155, 15.687], [1.304, 5.794, 24.699], [7.354, 10.182, 16.972], [6.547, 2.944, 22.694], [9.006, 1.54, 17.457], [7.785, 7.024, 16.137], [6.213, 3.215, 19.011], [3.955, 6.529, 15.265], [1.645, 0.451, 14.111], [3.25, 3.284, 18.514], [8.335, 1.884, 20.07], [1.26, 1.958, 17.739], [8.253, 3.38, 18.154], [3.854, 8.555, 16.189], [9.042, 4.158, 15.42], [6.501, 8.236, 18.508], [5.265, 9.732, 17.517], [4.778, 3.046, 17.024], [7.116, 5.13, 15.544], [1.341, 8.1, 17.24], [0.365, 8.802, 14.83], [2.253, 5.346, 15.609], [7.371, 5.35, 18.274], [3.22, 0.217, 15.52]]}, "structure_after_r2SCAN": {"cell_angstrom": [10.5, 10.5, 30.0], "elements": "O O Si O Si Si Si O O O O Si O O O O O O O Si O Si O Si O Si Si O O Si O Si O O O O O Si O O Si O Si Si O O Si O O O O Si Si O O O Si O Si O O O O O O O O Si O Si Si O Hf O O Hf O Hf O O Hf O Hf O O O O O Hf Hf O O Hf O O O O Hf O O Hf O O O O O O O Hf Hf O O O O Hf O Hf O Hf Hf O O Hf Hf Hf O O Hf O O Hf O Hf O O O O Hf O Hf O O O O O O Lu O O O Sr Lu O O O Lu Lu Lu Sr O O O Lu", "tags": "0111000110110110100101010110110110111100010001011111101100011000100111012211111112222121122112112121121111221221212222211222112122222111221121211111111111111111111", "positions_angstrom": [[1.367, 3.552, 9.327], [1.195, 5.02, 11.453], [6.895, 4.882, 9.88], [6.234, 5.909, 10.982], [2.68, 0.043, 7.532], [1.785, 3.06, 7.831], [7.221, 2.867, 6.216], [4.619, 9.646, 13.288], [8.787, 9.281, 11.277], [1.906, 1.447, 7.764], [6.34, 10.378, 11.618], [3.934, 8.341, 12.63], [5.672, 4.278, 8.919], [9.173, 0.497, 15.198], [4.604, 6.867, 12.963], [3.459, 10.0, 8.878], [4.479, 4.321, 11.85], [0.466, 3.497, 6.906], [2.461, 7.602, 8.858], [1.971, 3.761, 14.976], [6.526, 1.433, 5.815], [1.033, 8.281, 13.525], [8.234, 2.994, 7.568], [7.68, 10.322, 10.734], [9.153, 5.465, 6.838], [5.464, 5.517, 12.358], [8.687, 2.674, 11.392], [6.089, 9.77, 7.049], [8.315, 1.275, 10.707], [5.571, 0.441, 12.927], [8.081, 5.749, 9.157], [10.252, 8.701, 10.978], [10.25, 2.861, 11.075], [5.876, 3.805, 6.429], [2.343, 2.595, 16.076], [10.103, 7.069, 11.031], [6.681, 2.876, 16.619], [1.196, 3.5, 10.9], [10.291, 7.312, 8.151], [7.688, 7.738, 7.626], [4.943, 3.433, 7.74], [2.416, 2.68, 11.565], [8.811, 6.591, 7.959], [9.366, 3.856, 6.686], [3.839, 0.305, 6.384], [3.72, 8.435, 11.04], [5.399, 0.698, 6.781], [4.623, 1.723, 12.595], [9.401, 5.056, 12.8], [6.285, 5.121, 13.642], [2.659, 8.239, 13.663], [0.056, 5.943, 12.122], [9.488, 3.8, 13.89], [5.242, 8.067, 8.839], [7.65, 3.722, 10.717], [0.577, 3.485, 14.168], [3.756, 8.474, 9.41], [8.5, 3.417, 5.296], [6.584, 8.789, 8.216], [3.217, 3.614, 13.918], [0.723, 6.722, 13.354], [1.533, 9.385, 7.236], [3.312, 3.668, 7.529], [7.314, 9.8, 9.265], [6.522, 0.75, 14.15], [0.505, 9.265, 9.628], [5.182, 1.82, 7.971], [0.124, 10.354, 15.2], [8.658, 2.665, 13.02], [3.696, 3.05, 12.484], [1.046, 8.33, 8.414], [0.7, 9.134, 12.21], [7.75, 9.365, 23.409], [4.252, 0.301, 24.936], [9.755, 6.083, 18.339], [9.672, 8.638, 20.791], [0.994, 9.345, 21.348], [2.656, 3.171, 20.608], [7.758, 9.298, 21.286], [4.033, 9.152, 21.262], [9.827, 2.044, 20.886], [9.497, 5.233, 23.128], [0.746, 4.114, 23.413], [2.5, -0.023, 23.125], [2.498, 5.225, 23.118], [4.767, 0.929, 16.435], [9.5, -0.018, 23.117], [4.599, 6.661, 20.755], [7.919, -0.057, 19.004], [6.0, 6.701, 24.51], [0.748, 0.299, 24.938], [8.968, 8.59, 18.864], [5.939, 8.356, 20.71], [0.745, 2.742, 24.887], [3.844, 1.394, 20.868], [4.778, 4.964, 16.314], [4.245, 2.743, 24.891], [7.788, 6.942, 18.211], [2.498, 2.699, 22.931], [2.182, 5.41, 19.915], [5.781, 1.92, 20.86], [7.747, 5.553, 24.944], [0.799, 10.264, 16.711], [1.289, 1.516, 20.42], [0.294, 6.906, 20.864], [9.728, 0.144, 20.071], [9.498, 7.956, 22.93], [5.999, 7.954, 22.926], [6.082, 5.173, 20.468], [9.5, 6.703, 24.515], [4.249, 5.552, 24.932], [0.691, 3.814, 21.345], [9.5, 2.706, 22.93], [2.993, 0.174, 18.348], [2.5, 6.698, 24.506], [2.499, 7.951, 22.922], [9.5, 1.45, 24.511], [6.001, -0.018, 23.119], [6.0, 1.448, 24.515], [2.58, -0.136, 20.239], [7.465, 4.015, 21.286], [7.75, 0.3, 24.937], [0.749, 9.365, 23.408], [2.499, 1.448, 24.515], [0.21, 5.236, 19.843], [4.457, 3.94, 21.309], [7.748, 7.995, 24.883], [2.615, 7.209, 20.863], [4.248, 7.993, 24.88], [7.751, 2.741, 24.885], [4.248, 4.11, 23.412], [6.0, 5.229, 23.121], [7.749, 4.117, 23.415], [2.351, 8.338, 19.342], [9.787, 3.348, 19.338], [7.297, 6.78, 20.61], [0.751, 7.993, 24.881], [4.25, 9.364, 23.409], [5.932, -0.003, 19.767], [7.34, 1.039, 15.943], [0.751, 5.552, 24.939], [6.966, 10.03, 17.17], [5.994, 2.703, 22.934], [8.599, 1.366, 17.748], [7.473, 6.785, 16.36], [5.672, 2.993, 19.234], [3.761, 6.47, 15.333], [1.358, 0.414, 14.33], [2.806, 3.109, 18.713], [7.813, 1.672, 20.322], [0.76, 1.89, 17.846], [7.736, 3.176, 18.526], [3.531, 8.451, 16.347], [8.787, 4.017, 15.291], [6.074, 8.073, 18.734], [4.891, 9.618, 17.726], [4.402, 2.988, 17.217], [6.876, 4.91, 15.618], [0.943, 7.872, 17.329], [0.176, 8.699, 14.836], [2.047, 5.289, 15.568], [6.904, 5.163, 18.59], [2.849, 0.162, 15.827]]}, "run_times": ["melt and quench of 2 cells with the learned potential PET-MAD, 64 runs (163 atoms): 2,035 to 5,457 s each on 4 vCPUs (AMD EPYC, Intel Xeon).", "r²SCAN relaxation, 127 runs (163 atoms): 138 to 1,285 s each on 16 vCPUs (AMD EPYC, Intel Xeon).", "HSE06 single point, 4 runs (163 atoms): 678 to 1,212 s each on 16 vCPUs (Intel Xeon)."]}